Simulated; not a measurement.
{"material": "amorphous Si₉₁Sr₉ oxide", "nominal_atomic_percent": {"O": 65.64, "Si": 31.27, "Sr": 3.09}, "how_its_cells_were_made": "The learned potential PET-MAD-S 1.6 cooled 6 melts of about 99 atoms (starting temperature 4200 to 4400 K) at 91 to 96 K/ps, with its pressure corrected to DFT's, to 45% of their starting temperature, and then to 300 K in a few ps. VASP, in r²SCAN+rVV10 without spin, then relaxed each glass's atoms and volume at 0 K. Springs kept the hot anions from pairing. So fast a quench leaves more disorder than a real glass has, and the composition may really crystallise or unmix.", "cell": "Number 1 of 6. One cell's values scatter about the glass's.", "atoms_in_the_cell": {"O": 65, "Si": 31, "Sr": 3}, "structure": {"method": "A learned potential's quench, last relaxed in r²SCAN+rVV10 by our DFT code.", "cubic_cell_side_angstrom": 11.404, "positions_angstrom": {"O": [[4.88, 8.16, 7.73], [4.74, 2.75, 10.39], [4.88, 7.17, 0.69], [4.81, 3.83, 6.04], [6.33, 7.64, 9.86], [5.39, 2.68, 3.79], [0.66, 6.81, 6.09], [7.54, 7.05, 2.23], [0.72, 6.19, 3.16], [7.71, 0.61, 9.15], [4.73, 10.57, 11.4], [3.82, 6.91, 9.78], [3.22, 5.51, 3.61], [2.17, 11.2, 11.12], [1.61, 3.84, 2.33], [6.79, 9.77, 8.49], [0.35, 1.43, 0.7], [10.19, 8.55, 6.72], [2.72, 8.77, 0.44], [9.61, 6.02, 6.74], [0.56, 9.69, 8.33], [7.22, 4.82, 3.95], [10.35, 1.14, 8.94], [9.27, 0.0, 11.11], [4.32, 1.26, 5.89], [0.77, 1.42, 3.27], [10.37, 7.65, 9.21], [2.46, 6.17, 1.19], [2.33, 7.59, 7.77], [7.05, 5.2, 6.72], [5.77, 5.2, 10.51], [3.29, 9.46, 9.44], [2.99, 4.45, 9.12], [7.36, 2.67, 2.24], [7.93, 0.17, 1.89], [10.47, 10.91, 2.02], [0.35, 0.37, 6.79], [0.26, 3.0, 7.55], [6.08, 3.55, 8.42], [9.44, 10.06, 8.82], [1.46, 9.37, 5.94], [3.22, 7.47, 5.34], [9.8, 5.05, 2.44], [8.44, 5.74, 9.0], [8.2, 1.17, 4.33], [2.89, 2.65, 4.27], [2.81, 11.02, 7.33], [9.79, 1.97, 2.31], [7.44, 0.1, 6.57], [8.51, 9.21, 0.98], [10.02, 7.03, 4.41], [10.67, 5.25, 10.29], [7.11, 2.65, 6.17], [9.56, 1.71, 6.5], [2.17, 2.4, 10.59], [3.5, 7.98, 2.78], [3.28, 2.0, 8.26], [8.76, 6.82, 11.29], [10.19, 7.59, 1.97], [7.32, 3.07, 10.79], [5.51, 6.84, 3.98], [5.27, 0.4, 8.15], [2.79, 1.6, 1.67], [7.51, 7.58, 7.43], [5.79, 4.88, 2.09]], "Si": [[6.38, 8.25, 8.36], [8.12, 1.43, 5.93], [3.31, 10.03, 10.98], [11.11, 1.02, 2.12], [9.25, 0.11, 9.48], [3.37, 7.54, 1.22], [8.15, 6.09, 7.46], [6.56, 6.05, 3.03], [6.24, 3.82, 6.85], [6.07, 3.69, 10.04], [3.89, 0.81, 7.4], [6.78, 11.28, 8.02], [1.98, 5.4, 2.55], [10.51, 6.34, 2.99], [4.32, 2.63, 5.03], [1.94, 1.28, 0.28], [2.06, 2.39, 2.92], [3.57, 8.07, 8.7], [1.29, 10.52, 7.11], [9.62, 6.38, 9.96], [10.5, 8.98, 8.27], [5.22, 6.68, 10.58], [3.3, 2.99, 9.56], [3.88, 6.95, 3.97], [1.93, 7.84, 6.22], [8.31, 1.49, 2.79], [9.11, 10.68, 1.14], [10.45, 7.14, 5.94], [10.91, 1.64, 7.44], [6.4, 3.7, 3.06], [8.74, 7.62, 1.28]], "Sr": [[6.2, 0.89, 11.4], [0.9, 5.06, 8.4], [9.45, 3.83, 0.46]]}}, "density": {"method": "The volume that VASP's r²SCAN+rVV10 gave after the learned potential's quench.", "known_error": "It was 4% from the measured density (root mean square) in 45 oxide glasses and dense films.", "g_per_cm3": 2.43}, "thermal_conductivity": {"method": "Calculated by the harmonic theory of Allen and Feldman, in r²SCAN+rVV10 without spin, by our plane-wave PAW DFT code. That relaxed the cell's atoms again at its volume, to 0.003 eV/Å, and found its force constants by perturbation theory, at 500 eV and Γ. They were interpolated to 4×4×4 wavevectors, with the long-ranged forces of the Born charges. A mode's diffusivity sums its couplings to the others by the heat flux, and we gave that sum's delta function a Gaussian's standard deviation of 1.5 meV, which is four spacings of the lower half of the modes. The modes have Bose–Einstein statistics, and the structure is frozen at every temperature. Anharmonicity, the long free paths of sound waves, any electrons' heat and a film's interfaces are left out.", "known_error": "It usually reads low, and it failed its check on films. For about 55 bulk oxide glasses at room temperature, it gave a median 0.8 of the measured value, and 0.65 to 1.1 for eight in ten. About a quarter of those were measured as diffusivities, which we multiplied by our own heat capacities. For 19 oxide and nitride films the median was 0.8 too, but that range was 0.5 to 1.6, and it predicted the changes between one laboratory's films no better than assuming none. In–Zn and In–Ga–Zn oxides read 0.45 to 0.75, and no oxide of Hf or Zr could be checked. Other temperatures are nearly unchecked, and the cold values can be much lower still, as Si₃N₄'s was at 100 K.", "at_300_k_w_per_m_k": 0.896, "along_x_y_and_z_at_300_k_w_per_m_k": [0.865, 0.891, 0.931], "by_temperature_w_per_m_k": {"100 K": 0.45, "150 K": 0.621, "200 K": 0.741, "250 K": 0.829, "300 K": 0.896, "400 K": 0.989, "500 K": 1.05, "600 K": 1.09}}, "dielectric_response": {"method": "Perturbation theory in r²SCAN+rVV10 by our DFT code, on a shifted 2×2×2 mesh, with the ions' part from the harmonic modes at Γ. One soft mode can dominate that part in a cell.", "known_error": "These weren't themselves checked against measurements. In 356 oxide cells both constants were a median 2% above those of a method in VASP, whose static constant erred by about 25% against measured oxides. That one was 1.6 to 1.8 times too high for five of nine films with much La or Zr, and only 0.4 to 0.6 of the four highest measured constants, those of Nb₂O₅, SrTa₂O₆, LaLuO₃ and a bismuth borate.", "electronic_dielectric_constant": 2.22, "static_dielectric_constant": 4.63, "mean_born_charges_e": {"O": -1.62, "Si": 3.18, "Sr": 2.38}}, "run_times": ["r²SCAN+rVV10 relaxation, perturbation theory with a field and Allen–Feldman sums in our DFT code (99 atoms): 401 s on 16 vCPUs (AMD EPYC)."]}